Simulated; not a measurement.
{"formula": "Ti3PdZn6", "space_group": "P2_1/m", "property": "magnetic ground state among collinear orders", "method": {"name": "r²SCAN", "program": "dft", "known_error": "On metals with no moment on V to Ni or in an f shell in our tests, it told rightly whether a magnet has a net moment or is an antiferromagnet in 4 of 7, gave moments to 7 of 18 that have no magnetic order, and made weak magnets' moments several times too large. Its competing phases and elements may have used any of our builds. Put on one zero, their energies agreed within 0.13 meV per atom in nine of ten, but about one magnetic run in fifty ended in another state."}, "notes": ["The moments are spins alone, and a site's is that within a sphere whose radius is about 0.4 of its atom's shortest bond.", "A label such as Ti1 counts that element's sites, in the structure's order.", "r²SCAN can give a metal moments that are too large, or that the real one lacks, and can choose the wrong order."], "caution": "Some of these results are doubtful; see the notes after them.", "structure": {"cell": {"a": 7.529, "b": 4.36, "c": 9.666, "beta": 110.82}, "sites": [["Ti", "2e", 0.0864, 0.25, 0.2299], ["Ti", "2e", 0.2892, 0.25, 0.0272], ["Ti", "2e", 0.6865, 0.25, 0.6385], ["Pd", "2e", 0.8848, 0.25, 0.438], ["Zn", "2e", 0.0963, 0.25, 0.7203], ["Zn", "2e", 0.288, 0.25, 0.5304], ["Zn", "2e", 0.4888, 0.25, 0.8329], ["Zn", "2e", 0.5046, 0.25, 0.3254], ["Zn", "2e", 0.6943, 0.25, 0.1401], ["Zn", "2e", 0.8988, 0.25, 0.9334]], "relaxed_in": "r²SCAN", "starting_structure": "a calculated one from the Alexandria database"}, "values": {"magnetic_order": "antiferromagnetic", "kind_of_order_is_decided_in_this_method": false, "net_moment_μB_per_formula_unit": 0.0, "site_moments_μB": {"Ti1": [0.8, -0.8], "Ti2": [0.14, -0.14], "Ti3": [0.78, -0.78], "Pd": [0.03, -0.03]}, "list_of_orders": [{"order": "the ground state's order (spins opposed in none of the Ti1–Ti3 pairs at 2.78 Å, all of the Ti3–Ti3 pairs at 3.84 Å, none of the Ti1–Ti1 pairs at 4.71 Å and none of the Ti1–Ti3 pairs at 5.73 Å)", "energy_meV_per_magnetic_atom": -2.0}, {"order": "spins opposed in none of the Ti1–Ti3 pairs at 2.78 Å, all of the Ti3–Ti3 pairs at 3.84 Å, all of the Ti1–Ti1 pairs at 4.71 Å and none of the Ti1–Ti3 pairs at 5.73 Å", "energy_meV_per_magnetic_atom": -1.8}, {"order": "parallel spins", "energy_meV_per_magnetic_atom": 0}, {"order": "spins opposed in all of the Ti1–Ti3 pairs at 2.78 Å, all of the Ti3–Ti3 pairs at 3.84 Å, none of the Ti1–Ti1 pairs at 4.71 Å and none of the Ti1–Ti3 pairs at 5.73 Å (0.3 μB on Ti)", "energy_meV_per_magnetic_atom": 115}]}, "ground_state": {"method": "r²SCAN", "program": "dft", "energy_above_hull_meV_per_atom": 105}, "notes_on_the_results": {"notes": ["By their coarse meshes of k-points, the list's energies can be several meV off.", "The magnetic order is undecided, since the lowest states are too close to rank with confidence. One of them has a net moment of 2.1 μB per formula unit, and the values are for another. Spins are parallel out to 2.78 Å, and opposed in all of the Ti3–Ti3 pairs at 3.80 Å and in none of the Ti1–Ti1 pairs at 4.36 Å.", "This is the lowest state found from 28 collinear starts. The list's distances and energies, per magnetic atom, are from rougher runs with fewer k-points, on the structure relaxed from parallel spins. With the two compared states relaxed and with the full k-points, this state lies 1.6 meV per magnetic atom below parallel spins. The list leaves out further states, from +4.6 up. The atoms that count as magnetic here are 2/3 of the Ti."]}}